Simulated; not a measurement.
{"step": "SiHI2* → SiI2* + H*", "face": "Mo₃Si(110)", "about": "Part of a network of reactions for the thermal atomic layer deposition of Mo3Si on itself. The slab was cut from the crystal at rev-vdW-DF2's lattice (a = 4.891 Å), and is 6.7 Å thick, with its lowest 44% of atoms held and Si outermost. In rev-vdW-DF2 it had the lowest surface energy of 15 endings of 5 low-index faces that aren't polar, each in its smallest cell, at chemical potentials midway between those of the film's equilibria with its two neighbouring solids. In rev-vdW-DF2's tests of this slab with Cl, CO and an adatom, a finer k-mesh than the energies' moved an energy of adsorption by up to 0.008 eV (0.5%), a wider cell (where the site was the same) by 0.005 eV (0.3%), and more held layers by 0.05 eV (3.1%), where the percentages are of those energies' mean size.", "method": "Plane-wave PAW DFT in our DFT code. rev-vdW-DF2 made the structures and vibrations, from starts that learned potentials proposed, and r²SCAN+rVV10, optB88-vdW and RPBE are single points on those structures. optB88-vdW is close kin to rev-vdW-DF2, so their agreement shows little, and RPBE has no dispersion, so it binds large fragments too weakly. A star marks what is adsorbed. Each fragment is alone in its cell on a clean face, where a film that grows is crowded and rough. Energies are electronic, with no zero-point energy unless they say so. The slab is Mo48Si24, with its lowest 32 atoms held, in a cell of 1.35 nm² by 22.5 Å, with a dipole correction. Its k-mesh is 2×2 shifted for structures and 3×3 shifted for energies, which are extrapolated from a Gaussian smearing of 0.2 eV. Each energy had a search for lower electronic states. rev-vdW-DF2's also tested for a magnet, and the other methods have spin only where it found one. Wavenumbers are with the slab held still, so by the reduced mass the stretch of a bond to one of its atoms is too low, by up to about half where that atom is much the lighter. Reactants and products are each at their lowest found, and apart, from runs that aren't among those timed here. Atoms count as bonded within 1.22 times the sum of their covalent radii plus 0.1 Å, and hollows of different stacking aren't told apart.", "search": "The learned potential PET-MAD began 18 scans and 40 guesses with the bonds half made, and refined the lowest, which it also tried at 24 other places. Another learned potential climbed from 32 copies of the lowest tops. DFT tried 5 of the lowest paths, and a lower one may exist. Moves between sites and conformers are taken to be faster than the step. One calculator jumped between all these structures, which is the likely cause of any warning on its trajectory's energy.", "known_errors": ["Against 15 barriers of small molecules on Ru, Rh, Ir and NiAl, derived from measurements (three are those of functionals that match molecular beams, one of them RPBE), the mean absolute error was 0.41 eV (46% of the mean size) in rev-vdW-DF2, 0.50 (55%) in r²SCAN+rVV10, 0.35 (39%) in optB88-vdW and 0.16 (18%) in RPBE. On average rev-vdW-DF2 put the 7 from the gas 0.56 eV (77%) too low, the 5 splittings on the surface 0.29 eV (31%) too low and the 3 recombinations 0.28 eV (22%) too high. In rev-vdW-DF2, 29 differences between them of over 0.2 eV (0.87 on average) were 58% off, and 86% had the right sign. So rev-vdW-DF2 missed our pass mark (0.2 eV and 25%, with differences under 50% off and 85% right in sign). RPBE met it. Trends between faces are barely tested. No measured case had a halogen, a precursor or a large ligand, or was on Mo or a silicide.", "A random 162 steps were searched again on PET-MAD alone, about three times as hard and from another seed. In rev-vdW-DF2 its top was over 0.1 eV lower (about 14% of a typical barrier) in 24, and that much higher in 11. Only 10 of the lower ones were converged saddles that lead to the products, and those were at most 0.5 eV lower.", "As a test of the program alone, VASP made r²SCAN+rVV10 single points on the same structures for 1099 steps of smaller fragments without spin. Its barriers differed from our DFT code's by a mean 0.004 eV (0.6% of their mean size), and by at most 0.03."], "outcome": "The top is a saddle that was converged on DFT's forces, with a negative curvature along its mode. DFT relaxations from its two sides gave the structures before and after it. Those could stop at 0.05 eV/Å, so either may be a shelf and no true minimum.", "top_above_the_reactants_eV": {"rev-vdW-DF2": 0.62, "r²SCAN+rVV10": 0.54, "optB88-vdW": 0.69, "RPBE": 0.47, "range": "0.22 eV, 38% of their mean size (0.15 eV without RPBE)"}, "reaction_energy_eV": {"rev-vdW-DF2": 0.18, "r²SCAN+rVV10": 0.27, "optB88-vdW": 0.28, "RPBE": 0.33, "range": "0.15 eV, 57% of their mean size (0.10 eV without RPBE)", "signs": "agree"}, "rates": {"about": "By transition-state theory, at kT/h over the highest in free energy of the top and the two sides, with no tunnelling, diffusion or count of equivalent paths. Where two fragments meet, a constant is per site, and is to be multiplied by both coverages. The adsorbate's atoms vibrate harmonically on a rigid slab, with imaginary modes and those under 50 cm⁻¹ raised to that, which understates the entropy of what is loosely bound.", "°C": [200, 300, 400], "forward": {"rev-vdW-DF2_zero_point_change_to_the_top_eV": -0.06, "rev-vdW-DF2_prefactor_over_the_top_at_300_°C_per_s": "6.9e+12", "log10_rate_constant_per_s": {"rev-vdW-DF2": [6.8, 7.9, 8.7], "r²SCAN+rVV10": [7.6, 8.6, 9.2], "optB88-vdW": [6.1, 7.3, 8.2], "RPBE": [8.4, 9.2, 9.8], "range": [2.3, 1.9, 1.6], "range_without_RPBE": [1.5, 1.3, 1.0]}}, "backward": {"rev-vdW-DF2_zero_point_change_to_the_top_eV": -0.04, "rev-vdW-DF2_prefactor_over_the_top_at_300_°C_per_s": "5.6e+12", "log10_rate_constant_per_s": {"rev-vdW-DF2": [8.5, 9.3, 9.8], "r²SCAN+rVV10": [10.2, 10.7, 11.0], "optB88-vdW": [8.8, 9.5, 10.0], "RPBE": [11.6, 11.9, 12.0], "range": [3.1, 2.6, 2.2], "range_without_RPBE": [1.7, 1.4, 1.2]}}}, "in_rev-vdW-DF2": {"apart": {"SiHI2*": "I to 1 Mo (×2); Si to 1 Mo", "H*": "H to 3 Mo", "SiI2*": "I to 1 Mo (×2); Si to 1 Mo and 1 Si"}, "along_the_path": {"before": {"eV_against_the_top_on_the_structures_mesh": -0.03, "parting_Si2–H3_Å": 1.65, "bonded": "I to 1 Mo; Si to 1 Mo and 1 Si; H to 1 Mo"}, "top": {"eV_against_the_top_on_the_structures_mesh": 0.0, "parting_Si2–H3_Å": 1.85, "bonded": "I to 1 Mo; Si to 1 Mo and 1 Si; H to 1 Mo"}, "after": {"eV_against_the_top_on_the_structures_mesh": -0.1, "parting_Si2–H3_Å": 2.44, "bonded": "I to 1 Mo; Si to 1 Mo and 1 Si; H to 1 Mo and 1 Si"}}, "at_the_top": {"bonds_to_the_slab_Å": {"I1–Mo(s)": [2.93], "Si2–Si(s)": [2.32], "Si2–Mo(s)": [2.5], "H3–Mo(s)": [1.82]}, "own_bonds_Å": {"I1–Si2": 2.65, "Si2–H3": 1.85, "Si2–I4": 2.48}, "bader_charge_e": -0.43, "bader_charges_e": {"I1": -0.34, "Si2": 0.68, "H3": -0.34, "I4": -0.43}, "work_function_eV": {"clean": 4.7, "with_it": 4.69}, "d_band_centre_of_the_bonded_atoms_when_clean_eV": -0.28, "largest_move_of_a_slab_atom_Å": 0.18, "wavenumbers_cm-1": "408i 22 31 48 62 82 105 220 263 408 665 1507", "structure_Å": "I1 0.00 0.00 2.44; Si2 2.43 -0.73 1.67; H3 2.61 1.05 1.19; I4 3.73 -1.35 3.68; Mo(s) -0.10 0.12 -0.49; Mo(s) 3.08 0.42 -0.45; Si(s) 1.47 -1.96 -0.05"}}, "run_times": ["a search for a fragment's poses with the learned potential PET-MAD (76 atoms): 358 s on 16 vCPUs (AMD EPYC).", "a search for a step's saddles with the learned potential PET-MAD (76 atoms): 1,033 s on 16 vCPUs (AMD EPYC).", "rev-vdW-DF2 search for a saddle and its ends in our DFT code, with the learned potential PET-MAD choosing the steps, 2 runs (76 atoms): 296 to 905 s each on 16 vCPUs (AMD EPYC, Intel Xeon).", "rev-vdW-DF2 relaxation of a slab in our DFT code (72 atoms): 31 s on 16 vCPUs (AMD EPYC).", "rev-vdW-DF2 single point on a slab in our DFT code, with a search for lower electronic states, 3 runs (72 to 76 atoms): 19 to 381 s each on 16 vCPUs (AMD EPYC).", "r²SCAN+rVV10 single point on a slab in our DFT code, with a search for lower electronic states, 2 runs (72 to 76 atoms): 95 to 194 s each on 16 vCPUs (AMD EPYC).", "optB88-vdW single point on a slab in our DFT code, with a search for lower electronic states, 2 runs (72 to 76 atoms): 30 to 102 s each on 16 vCPUs (AMD EPYC, Intel Xeon).", "RPBE single point on a slab in our DFT code, with a search for lower electronic states, 2 runs (72 to 76 atoms): 39 to 61 s each on 16 vCPUs (AMD EPYC).", "searches for saddles and their ends with a learned potential, and not DFT (76 atoms): 14 s on one shared H100.", "rev-vdW-DF2 force constants of an adsorbate by finite differences in our DFT code (76 atoms): 353 s on 16 vCPUs (AMD EPYC)."]}